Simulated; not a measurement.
{"formula": "NaAgZnF4", "space_group": "Imma", "property": "doping limits", "method": {"name": "r²SCAN supercells of the charged native defects, at one k-point, corrected for their size, and set against HSE06's band edges", "program": "VASP 6.6.1, with our DFT code for the band edges and the permittivity, and pydefect 0.10.1 for the correction", "known_error": "Where two crystals' limits differed by 0.75 eV or more, the one with the lower value had reached the higher measured carrier density in 26 of 26 p-type pairs, mostly against three oxides, and 36 of 47 n-type ones, and in wide gaps the limits can be too hopeful by 0.7 eV or more."}, "notes": ["The limits are from vacancies of Na, Ag, Zn and F; interstitial Na, Ag, Zn and F; the antisites F on Na, F on Ag, F on Zn, Na on F, Ag on F, Zn on F, Zn on Na, Zn on Ag, Na on Zn and Ag on Zn. Net charges are in brackets, with any spin. With its electrons paired, each is taken at its usual charges, or, if it has none, at growing charges of both signs, up to one that is too great for it, and beyond 4 only as far as its ions' full charges lead. Unpaired electrons are tried where one of those states has a level for them. A listed state needn't be the defect's stable one anywhere in the gap, and at a high charge may include carriers that the host traps beside it. The supercell has 84 atoms, and its images lie 11.3 Å apart. There, at one mean-value k-point, away from Γ, VASP relaxed 105 defect structures with PBEsol, and then, with r²SCAN, each defect's best at each charge that it held. A relaxation stops, often at its first step in the second functional, once it is predicted to gain under 4 meV more in the first or 8 meV in the second, and that gain is counted. One that runs out of steps may have up to 50 meV left. The size correction (after Kumagai and Oba) uses a static permittivity of 5.4 to 6.9 by axis.", "A limit is the Fermi level at which the first of these native defects costs nothing, and says nothing of whether a dopant dissolves or is shallow. The growth may be as rich in F as the element is at 0 K, and isn't limited by the hot gas.", "The remaining notes are on the crystal's structure and ground state.", "r²SCAN puts Cu's and Ag's filled d levels too high, so such a compound's gap is typically 1 to 2 eV too narrow, and can close."], "caution": "Some of these results are doubtful; see the notes after them.", "values": {"host_band_gap_eV": 3.78, "p_type_limit_above_valence_band_eV": 0.56, "n_type_limit_below_conduction_band_eV": 1.72, "growth_for_these_limits": "the best for each doping", "are_only_lower_bounds": true}, "structure": {"cell": {"a": 6.292, "b": 6.698, "c": 9.392}, "sites": [["Na", "4a", 0, 0, 0], ["Ag", "4e", 0, 0.25, 0.6296], ["Zn", "4c", 0.25, 0.25, 0.25], ["F", "8h", 0, 0.0468, 0.244], ["F", "8i", 0.2338, 0.25, 0.0404]], "relaxed_in": "r²SCAN", "starting_structure": "a calculated one from the Alexandria database"}, "ground_state": {"method": "r²SCAN", "program": "our DFT code", "energy_above_hull_meV_per_atom": 48, "magnetic_order": "none"}, "notes_on_the_results": {"notes": ["Aligned by the mean electrostatic potential, HSE06's valence-band top lies 1.05 eV below r²SCAN's, and its conduction-band bottom 0.55 eV above r²SCAN's, whose gap is 2.18 eV with the supercell's settings. The chemical potentials are bounded by the crystal's competing phases, calculated in our DFT code with r²SCAN at 0 K. Any lower form of its own formula is ignored. These energies put the crystal 48 meV per atom above its competing phases of other formulas, so it is taken as level with them, which narrows the chemical potentials' range or fixes them.", "p-type limit: 0.56 eV, counted from the valence-band top into the gap. With the Fermi level there, Zn on Na (+) and interstitial F (+) cost nothing. This is with chemical potentials, counted from the elements at 0 K, of −4.14 eV for Na, −0.52 eV for Ag, −4.32 eV for Zn and −1.80 eV for F, in equilibrium with solid AgF from our own calculations, solid NaZnF₃ from the Materials Project and solid Na₂ZnF₄ (structure by analogy). The limit depends on how stable solid Na₂ZnF₄ really is, for which only a predicted structure was used.", "In that growth, with the Fermi level at the valence-band top, the formation energies, in the order in which the donors would pin it, are −0.56 eV for Zn on Na (+), −0.56 eV for interstitial F (+), −0.46 eV for interstitial Na (+), −0.38 eV for interstitial Ag (+), −0.32 eV for Zn on Ag (+), −0.21 eV for interstitial Zn (2+), −0.18 eV for Na on F (2+), −0.17 eV for Ag on F (2+), −0.05 eV for the F vacancy (+), 0.73 eV for Zn on F (3+), 2.76 eV for Zn on F (2+, spin 1/2), 2.27 eV for Ag on F (+, spin 1/2), 2.94 eV for interstitial Zn (+, spin 1/2) and 3.85 eV for Zn on F (+). For a lower form of Zn on F (3+) there is only a rough estimate from PBEsol, by which it would pin the Fermi level later. Zn on Na (+) has 6 F at 2.02 to 2.11 Å, where Na had 6 F at 2.26 to 2.31 Å.", "n-type limit: 1.72 eV, counted from the conduction-band bottom into the gap. With the Fermi level there, Na on Zn (−) costs nothing. This is with chemical potentials, counted from the elements at 0 K, of −4.01 eV for Na, −0.31 eV for Ag, −3.80 eV for Zn and −2.01 eV for F, in equilibrium with solid AgF from our own calculations, solid NaZnF₃ from the Materials Project, solid Ag₅F₄ from our own calculations and solid Ag₂ZnF₄ from OQMD. The limit depends on how stable solid AgF, solid Ag₅F₄ and solid Ag₂ZnF₄ really are, for which only a predicted structure was used.", "In that growth, with the Fermi level at the conduction-band bottom, the formation energies, in the order in which the acceptors would pin it, are −1.72 eV for Na on Zn (−), −1.68 eV for Ag on Zn (−), −3.19 eV for the Zn vacancy (2−), −1.45 eV for the Na vacancy (−), −1.32 eV for the Ag vacancy (−), −1.28 eV for interstitial F (−), −2.51 eV for F on Na (2−), −3.73 eV for F on Zn (3−), −1.11 eV for F on Na (−, spin 1/2), −1.48 eV for F on Zn (2−, spin 1/2), −1.46 eV for F on Ag (2−), −0.22 eV for F on Ag (−, spin 1/2), 1.65 eV for the F vacancy (−), 3.77 eV for Ag on F (2−), 9.78 eV for Zn on F (3−) and 6.99 eV for Zn on F (−). Where a defect costs more at a greater charge, by these energies it never takes that charge with the Fermi level in the gap. For F on Na (4−), Na on F (2−), a lower form of Ag on F (2−), Ag on F (4−), a lower form of Zn on F (3−) and Zn on F (2−) there is only a rough estimate from PBEsol, by which each would pin the Fermi level later. Na on Zn (−) has 6 F at 2.22 to 2.28 Å, where Zn had 6 F at 1.97 to 2.08 Å.", "HSE06 often falls short in a gap this wide. DD-RSH-CAM, a hybrid whose exact exchange follows the crystal's screening in r²SCAN, puts the band edges 7.4 eV apart, by our DFT code and without spin–orbit coupling. With its edges in place of HSE06's, the same defects would give a p-type limit of 3.23 eV and an n-type limit of 2.70 eV. That can't be trusted across so large a difference, but the limits from HSE06 are probably too hopeful.", "F on Na (2+), F on Na (+), F on Ag (2+), F on Ag (+), F on Zn (+), Na on F (4+), Na on F (3+), Ag on F (4+) and Ag on F (3+) are left out, since each doesn't hold that charge here, and takes electrons from the valence band or from distant atoms. F on Ag (4−), F on Ag (3−), Na on F (4−) and Ag on F (−) are left out, since each doesn't hold that charge here, and gives electrons to the conduction band or to distant atoms. F on Zn (−) is left out, since it gave no energy, so a limit may in truth lie deeper in the gap. Whether a defect holds a charge was tested only in PBEsol or r²SCAN, so a state that is left out might be held with the Fermi level between r²SCAN's band edge and HSE06's. The p-type limit lies beyond r²SCAN's own band edge, so such a state could pin the Fermi level sooner. Ag on Na wasn't calculated, being neutral at the ions' usual charges. But such an added ion may take another charge, so a limit may be too hopeful. One of the runs for each of F on Na (2+) and F on Zn (+) gave no usable energy, so a cheaper form may have been missed. A hole or an electron in a wide orbital that is made of a band's own states is taken to move with that band's edge from r²SCAN to HSE06. The formation energies above include that change, which is 0.55 eV for interstitial Zn (+, spin 1/2), 1.05 eV for F on Zn (2−, spin 1/2) and 1.09 eV for Zn on F (3−).", "A self-trapped hole in the perfect crystal, which isn't counted here, costs nothing with the Fermi level 1.15 eV above the valence-band top, so by this method it pins the Fermi level there first."]}, "run_times": {"this_property": ["Our DFT code, r²SCAN single point (14 atoms, 48 k-points): 10 s on 4 vCPUs (Intel Xeon).", "Our DFT code, HSE06 single point with band energies (14 atoms, 48 k-points, bands at 1 k-point): 52 s on 16 vCPUs (Intel Xeon).", "Our DFT code, r²SCAN single point with band energies (14 atoms, 5×5×5 k-mesh, bands at 4 k-points): 16 s on 4 vCPUs (Intel Xeon).", "Our DFT code, r²SCAN DFPT Γ-point phonons, permittivity and Born charges with their ground state (14 atoms, 72 k-points, further k-points of its own for the field's response): 79 s on 16 vCPUs (Intel Xeon).", "pydefect, finite-size charge corrections, 132 runs: 1 to 3 s each on 4 vCPUs, summing to 4.2 min.", "Our DFT code, r²SCAN DFPT permittivity and Born charges with their ground state (14 atoms, 72 k-points, further k-points of its own for the field's response): 29 s on 16 vCPUs (Intel Xeon).", "Our DFT code, RPA@r²SCAN dielectric matrix at one q-point with its ground state (14 atoms, 4 k-points, 826 empty bands, 150 eV screening cutoff): 11 s on 16 vCPUs (AMD EPYC).", "Our DFT code, DD-RSH-CAM single point (14 atoms, 48 k-points): 21 s on 16 vCPUs (AMD EPYC).", "Our DFT code, DD-RSH-CAM's screened stand-in single point with band energies (14 atoms, 48 k-points, bands at 1 k-point): 56 s on 16 vCPUs (Intel Xeon).", "Its runs, timed or not, include those on the perfect crystal, and any on an element, but not those behind its hull of competing phases."]}}